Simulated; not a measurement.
{"formula": "K2AgPbF8", "space_group": "P-1", "property": "band gap", "method": {"name": "HSE06, without phonons or spin–orbit coupling, but for the values that name the coupling", "program": "dft", "known_error": "We have no test on such magnets, and in our tests on 44 magnetic insulators of 3d metals HSE06 missed the measured gap by 0.7 eV on average."}, "notes": ["The least direct gap is taken within one spin.", "That is with the moments along c, and is only an estimate, since a magnet's band edges may be other states in the two methods.", "Coordinates of k are in the reciprocal axes of the conventional cell.", "The remaining notes are on the crystal's structure and ground state.", "r²SCAN can choose the wrong magnetic order, or give one to a crystal that really has none."], "caution": "The crystal's structure or ground state is in some doubt; see the notes after the results.", "structure": {"cell": {"a": 4.732, "b": 5.899, "c": 7.649, "alpha": 85.43, "beta": 88.66, "gamma": 85.14}, "sites": [["K", "2i", 0.4336, 0.4971, 0.7495], ["Ag", "1a", 0, 0, 0], ["Pb", "1b", 0, 0, 0.5], ["F", "2i", 0.1093, 0.2698, 0.3299], ["F", "2i", 0.1177, 0.1393, 0.7359], ["F", "2i", 0.324, 0.7581, -0.0007], ["F", "2i", 0.3745, 0.802, 0.4728]], "relaxed_in": "r²SCAN", "starting_structure": "a calculated one from the Alexandria database"}, "values": {"band_gap_eV": 2.78, "gap_type": "between opposite spins", "valence_top_at": "zone-boundary point k = (0, 0.5, 0.5)", "conduction_bottom_at": "Γ", "least_direct_gap_eV": 3.59, "least_direct_gap_at": "Γ", "band_gap_with_spin_orbit_eV": 2.77, "sizes_of_the_largest_moments_within_atomic_spheres_μB": {"Ag": 0.57, "F": 0.11}}, "ground_state": {"method": "r²SCAN", "program": "dft", "energy_above_hull_meV_per_atom": 49, "band_gap_eV": 1.16, "band_gap_with_spin_orbit_eV": 1.15, "magnetic_order": "ferromagnetic", "kind_of_order_is_decided_in_this_method": false}, "notes_on_the_results": {"notes": ["The valence top is in the majority spin, and the conduction bottom in the other.", "The gap with spin–orbit coupling is HSE06's, less the 0.01 eV that the coupling takes from the gap in r²SCAN on this structure.", "The remaining notes are on the crystal's structure and ground state.", "The magnetic order is undecided, since the lowest states are too close to rank with confidence.", "The gap depends on the order: in r²SCAN and on the same k-points, another state, with opposed spins and no net moment, has a gap that is 0.12 eV wider."]}, "run_times": {"this_property": ["HSE06 single point with band energies (12 atoms, 36 k-points, bands at 5 k-points, spin-polarised): 51 s on 16 vCPUs (Intel Xeon)."]}}